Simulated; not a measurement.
{"material": "amorphous Si₈₁Zr₁₉ oxide", "family": "silicate glasses and oxynitrides", "design": {"base": "Si", "second": "Zr", "second_percent": 19, "third": null, "third_percent": 0, "fourth": null, "fourth_percent": 0, "nitrogen": 0}, "nominal_atomic_percent": {"O": 66.67, "Si": 27.0, "Zr": 6.33}, "method": "One cell of this glass, which learned potentials quenched from the melt and DFT then relaxed. One cell's values scatter about the glass's. Springs kept the hot anions from pairing. So fast a quench leaves more disorder than a real glass has, and the composition may really crystallise or unmix. VASP then calculated the cells in r²SCAN+rVV10 at one k-point, without spin. A learned potential proposes how the ions follow a strain or a field, and directions in which it slides are pinned. That can leave one cell's modulus a fifth too high. The moduli are Voigt's averages, an upper bound. Neighbours are counted within 1.32 times the cation's usual distance to its three nearest anions, and their means are over the cations. The mean bond length averages each kind of bond's median. The formation energy is from the elements' crystals and molecules, with no correction. The electrons' responses are plain r²SCAN's. The spectrum is of independent electrons on a finer mesh, with the empty bands raised by HSE06's shift. Tauc's line is fitted where α is 30,000 to 200,000 per cm, and no gap is given where it ends well below the cells' lowest transitions. The index is at 633 nm, from ε∞ in a finite field, with that spectrum's dispersion.", "check_against_measurements": {"summary": "Against measurements on dense films and bulk glasses of oxides and oxynitrides, this method's mean error, and its root-mean-square error in a change, were: density 1% low and 5% (45 cases); Young's modulus 18% low and 21% (29 cases); index 1% high and 3% (34 cases); dielectric constant κ 3% low and 37% (76 cases); Tauc gap 13% low and 23% (31 cases, and 1 with no value). Over amorphous materials of all sorts, they were 1% high and 2% for 50 bond lengths, and 1% high and 13% for 53 coordination numbers. No formation energy or thermal conductivity was compared.", "properties": {"density": {"bar": "met", "least_change_taken_as_resolved": "12%"}, "Young's modulus": {"bar": "missed, with an error in a change of 21% (23% among films), against a bar of 11% and 64% for predicting no change", "least_change_taken_as_resolved": "26%"}, "refractive index": {"bar": "missed, with an error in a change of 4.1% among films, against a bar of 3.5% and 19% for predicting no change", "least_change_taken_as_resolved": "7%"}, "dielectric constant κ": {"bar": "missed, with an error in a change of 37% (45% among films), against a bar of 15% and 90% for predicting no change", "least_change_taken_as_resolved": "57%"}, "Tauc gap": {"bar": "missed, with an error in a change of 23%, against a bar of 9% and 39% for predicting no change", "least_change_taken_as_resolved": "26%"}, "mean bond length": {"bar": "missed, with an error in a change of 2.7% among films, against a bar of 2% and 22% for predicting no change", "least_change_taken_as_resolved": "4%"}, "mean coordination number": {"bar": "missed, with an error in a change of 13% (15% among films), against a bar of 10% and 69% for predicting no change", "least_change_taken_as_resolved": "17%"}}}, "atoms_in_the_cell": {"O": 66, "Si": 27, "Zr": 6}, "density_g_per_cm3": 2.902, "youngs_modulus_gpa": 75.842, "mean_coordination": 4.182, "mean_bond_length_angstrom": 1.712, "formation_energy_ev_per_atom": -3.059, "static_dielectric_constant": 5.864, "refractive_index": 1.612, "tauc_gap_ev": 5.695, "bulk_modulus_gpa": 48.906, "shear_modulus_gpa": 30.543, "electronic_dielectric_constant": 2.558, "hse06_gap_between_levels_at_gamma_ev": 5.642, "failures": [], "structure_from_the_learned_potential": {"cubic_cell_side_angstrom": 11.122, "positions_angstrom": {"O": [[1.0, 5.176, 3.536], [10.767, 4.585, 5.647], [8.163, 2.877, 9.234], [7.18, 0.759, 6.674], [7.394, 7.752, 11.047], [9.709, 1.14, 2.155], [10.009, 8.819, 6.899], [10.124, 3.141, 3.664], [3.041, 3.497, 0.387], [7.977, 0.787, 10.812], [2.909, 5.782, 6.113], [2.795, 9.971, 3.774], [7.417, 9.033, 7.537], [1.636, 8.065, 8.467], [0.356, 9.981, 4.898], [8.891, 9.381, 4.592], [2.916, 1.826, 8.76], [4.613, 3.843, 6.485], [9.728, 0.173, 6.306], [7.663, 2.958, 2.812], [0.937, 7.414, 2.128], [3.876, 7.514, 10.104], [9.215, 7.699, 9.134], [5.44, 6.812, 2.289], [0.594, 9.061, 10.685], [4.426, 1.39, 10.919], [5.39, 4.204, 2.221], [0.635, 10.372, 2.36], [9.097, 10.305, 8.978], [8.901, 7.864, 2.469], [9.649, 6.624, 0.503], [4.488, 8.084, 4.342], [4.999, 5.544, 4.566], [2.522, 5.321, 9.813], [6.992, 9.537, 2.611], [3.537, 1.759, 2.331], [0.25, 2.651, 7.513], [10.576, 0.85, 10.428], [5.461, 9.624, 10.69], [9.594, 4.654, 7.918], [0.979, 5.172, 0.836], [2.759, 8.767, 6.063], [8.378, 1.159, 4.382], [0.931, 10.7, 8.563], [4.628, 8.805, 8.119], [4.886, 5.467, 0.074], [8.021, 5.465, 9.838], [9.006, 2.71, 6.369], [1.252, 2.854, 2.375], [1.805, 1.183, 0.273], [9.696, 5.624, 3.251], [7.012, 7.445, 4.284], [4.832, 10.344, 5.576], [3.124, 5.766, 2.147], [0.717, 3.265, 10.278], [4.662, 5.654, 8.459], [2.961, 9.883, 9.921], [9.425, 3.068, 0.426], [6.833, 3.129, 0.359], [6.904, 4.551, 7.652], [3.08, 3.512, 4.388], [9.196, 9.844, 0.433], [5.178, 0.421, 8.606], [1.689, 1.116, 4.177], [7.68, 5.358, 1.676], [5.161, 3.077, 8.97]], "Si": [[4.313, 9.043, 9.72], [1.791, 4.303, 10.855], [8.534, 1.222, 5.983], [5.494, 6.944, 3.907], [10.06, 9.863, 5.652], [6.915, 3.903, 1.774], [1.344, 10.683, 3.804], [8.964, 2.087, 3.219], [2.424, 2.365, 3.387], [8.917, 8.931, 8.104], [9.31, 11.011, 10.389], [10.693, 4.604, 4.038], [4.646, 5.533, 1.673], [4.021, 5.932, 9.947], [3.198, 1.895, 0.732], [1.488, 9.428, 9.362], [1.51, 5.903, 2.183], [3.809, 4.669, 5.328], [4.427, 1.651, 9.304], [8.576, 6.871, 10.361], [8.139, 2.473, 10.797], [5.339, 4.223, 7.861], [3.736, 9.37, 4.925], [7.913, 8.608, 3.586], [8.181, 4.387, 8.636], [10.265, 3.613, 6.857], [8.969, 6.264, 1.983]], "Zr": [[7.101, 9.527, 0.639], [5.964, 10.417, 7.202], [11.113, 2.069, 1.02], [1.008, 1.545, 9.002], [10.998, 8.873, 1.328], [3.086, 7.402, 7.344]]}}, "structure_relaxed_by_dft": {"cubic_cell_side_angstrom": 11.056, "positions_angstrom": {"O": [[1.013, 5.107, 3.548], [10.69, 4.612, 5.648], [8.087, 2.88, 9.171], [7.251, 0.689, 6.701], [7.32, 7.759, 11.021], [9.62, 1.119, 2.135], [9.984, 8.763, 6.85], [10.068, 3.107, 3.683], [3.01, 3.459, 0.391], [7.898, 0.787, 10.733], [2.878, 5.722, 5.987], [2.843, 9.728, 3.613], [7.363, 8.895, 7.42], [1.717, 7.963, 8.355], [0.375, 9.797, 4.758], [8.812, 9.374, 4.599], [2.922, 1.821, 8.654], [4.544, 3.769, 6.505], [9.815, 0.214, 6.206], [7.612, 2.981, 2.818], [0.874, 7.358, 2.129], [3.87, 7.544, 10.136], [9.146, 7.649, 9.081], [5.314, 6.867, 2.401], [0.597, 8.951, 10.543], [4.423, 1.36, 10.82], [5.33, 4.23, 2.233], [0.664, 10.308, 2.242], [8.98, 10.245, 8.875], [8.833, 7.845, 2.492], [9.587, 6.642, 0.516], [4.434, 7.86, 4.761], [5.046, 5.395, 4.583], [2.472, 5.344, 9.821], [6.894, 9.5, 2.65], [3.554, 1.671, 2.278], [0.274, 2.675, 7.482], [10.501, 0.822, 10.338], [5.445, 9.645, 10.563], [9.535, 4.677, 7.92], [0.907, 5.072, 0.879], [2.67, 8.996, 6.076], [8.296, 1.163, 4.375], [0.871, 10.6, 8.427], [4.628, 8.728, 8.026], [4.857, 5.491, 0.095], [7.924, 5.449, 9.833], [8.961, 2.716, 6.368], [1.244, 2.726, 2.399], [1.796, 1.144, 0.207], [9.645, 5.592, 3.235], [6.972, 7.406, 4.331], [4.889, 10.33, 5.399], [3.07, 5.763, 2.127], [0.698, 3.225, 10.201], [4.591, 5.659, 8.416], [2.936, 9.878, 9.761], [9.359, 3.052, 0.431], [6.761, 3.12, 0.377], [6.844, 4.598, 7.602], [3.096, 3.402, 4.353], [9.121, 9.78, 0.402], [5.166, 0.42, 8.486], [1.795, 0.96, 4.16], [7.595, 5.381, 1.683], [5.159, 3.088, 8.961]], "Si": [[4.29, 9.026, 9.619], [1.755, 4.269, 10.802], [8.556, 1.214, 5.962], [5.461, 6.855, 4.024], [10.055, 9.796, 5.594], [6.848, 3.914, 1.78], [1.397, 10.497, 3.694], [8.896, 2.077, 3.21], [2.456, 2.246, 3.366], [8.851, 8.851, 8.02], [9.221, 10.938, 10.285], [10.626, 4.575, 4.044], [4.602, 5.57, 1.691], [3.965, 5.97, 9.91], [3.189, 1.851, 0.69], [1.482, 9.342, 9.217], [1.462, 5.854, 2.189], [3.796, 4.563, 5.294], [4.429, 1.644, 9.211], [8.485, 6.868, 10.324], [8.063, 2.474, 10.734], [5.288, 4.234, 7.846], [3.732, 9.337, 4.901], [7.842, 8.583, 3.607], [8.107, 4.403, 8.604], [10.206, 3.638, 6.859], [8.903, 6.258, 1.993]], "Zr": [[7.011, 9.55, 0.669], [5.955, 10.331, 7.097], [11.048, 2.023, 0.996], [1.023, 1.505, 8.919], [10.905, 8.793, 1.245], [3.107, 7.417, 7.1]]}}, "run_times": ["melt and quench on the learned potential PET-MAD-S 1.6, 6 runs (99 to 102 atoms): 9,309 to 10,165 s each on 4 vCPUs (AMD EPYC).", "r²SCAN+rVV10 relaxation in VASP, 6 runs (99 to 102 atoms): 240 to 443 s each on 16 vCPUs (AMD EPYC, Intel Xeon).", "r²SCAN response to a field in VASP, 4 runs (99 to 102 atoms): 1,041 to 1,680 s each on 16 vCPUs (AMD EPYC, Intel Xeon).", "r²SCAN response to a field in VASP (again, by damped steps, as the Born charges had missed their sum rule), 4 runs (99 to 102 atoms): 1,041 to 1,301 s each on 16 vCPUs (Intel Xeon).", "r²SCAN+rVV10 force constants in VASP, 4 runs (99 to 102 atoms): 259 to 589 s each on 16 vCPUs (AMD EPYC, Intel Xeon).", "r²SCAN+rVV10 elastic constants in VASP, 6 runs (99 to 102 atoms): 603 to 950 s each on 16 vCPUs (Intel Xeon).", "HSE06 levels in VASP, 4 runs (99 to 102 atoms): 132 to 212 s each on 16 vCPUs (AMD EPYC, Intel Xeon).", "r²SCAN optical spectrum in VASP, 4 runs (99 to 102 atoms): 430 to 638 s each on 16 vCPUs (Intel Xeon)."]}